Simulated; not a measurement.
{"property": "XPS core-level shifts at a defect", "host": "monoclinic ZrO₂", "formula": "ZrO2", "space_group": "P2_1/c", "defect": "Y on a site of Zr next to an interstitial F", "symbol": "Y_Zr–F_i(-2)", "charge": -2, "series": ["Core-level shifts of Y in monoclinic ZrO₂", "Core-level shifts of F in monoclinic ZrO₂", "Core-level shifts of the host's atoms around a guest on a site of Zr next to an interstitial F in monoclinic ZrO₂"], "method": "Every value is calculated by DFT, and not measured, in the plane-wave PAW program VASP 6.6.1. The cell has 144 sites, on a lattice from r²SCAN in our DFT code, with one mean-value k-point, a cutoff of 410 eV and the PAW files F, O, Y_sv and Zr_sv. The start is the lowest state of this charge in an earlier search of many sites, shapes and spins, in r²SCAN and HSE06. Its relaxation is in the meta-GGA r²SCAN, as a closed shell. That state's bonds, charges and core levels are used to choose at most three atoms, within 5.5 Å of the defect. On that structure, r²SCAN, the screened hybrid HSE06 and the GGA PBEsol give each one's binding energy as the difference of two total energies (ΔSCF), without and with a whole core hole. Its electron leaves the cell, the valence electrons relax, and the atoms and the other core electrons are held. The hole has no spin, and there is no spin–orbit coupling. Such an energy holds a constant of the PAW file, so only its shift is given, from a reference in the same supercell. Our own code aligns each cell with the perfect one by its far atoms' core levels, and takes out the potential of a charged defect's images, as Kumagai and Oba's point charges (Phys. Rev. B 89, 195205) in the crystal's calculated static permittivity. Bader charges are from critic2, with the smooth valence density summed in the whole density's basins, so they can differ from all-electron ones. The warm-ups start from neutral atoms' density, which in a charged cell draws a harmless warning from VASP's mixer (BRMIX).", "definitions": "A positive shift is to a higher binding energy. It's that between two peaks of one sample, with one Fermi level, in the limit of few defects. A defect that moves the Fermi level also moves all the peaks together, which isn't counted. A charged defect's own potential is counted, with no screening by free carriers or by a nearby defect of the other sign. The initial-state part is from the Kohn–Sham core level in the ground state, and the screening part is the rest, which is negative where the electrons screen the hole better than at the reference. The final state is the one that an SCF with a closed shell reached, and there are no satellites, widths or intensities. Few atoms lie beside a dilute defect, so a shift doesn't show that its peak could be seen. A small v is a vacancy.", "lab_check": "This method missed its lab check, whose mark was a mean miss of 25%. On 36 shifts of a host's atom with one or two known bonds changed, r²SCAN's mean miss was 0.63 eV, or 56% of the measured shifts' mean size (59% in HSE06 and 52% in PBEsol). Of the 34 that were measured at 0.3 eV or more, it gave 33 the right sign and 1 almost no shift, but it gave the smaller shift of Si–H in silicon the wrong sign. All are lines of O, C, Si, Ge or As, so no metal's line was checked, and none was measured at a lone defect in a bulk crystal. They are of the same bond at a surface, at an interface or in a film, where its strain, screening and charge differ. Our shift was too large in 13 of the 14 where our defect was charged (mostly O–H), and too small in 15 of the 22 where it was neutral. On 6 shifts between two forms of a guest, mostly in heavily doped or implanted samples, r²SCAN's mean miss was 2.55 eV (89%), with every sign right. Most of that miss is from two shifts in SiO₂ between forms of opposite charge, which it made about 2.5 times too large.", "known_error": "In our tests in r²SCAN, a cell about twice as large moved 35 shifts at 16 charged defects by a mean 0.02 eV (1.5% of their mean size) and at most 0.08, and 12 shifts at 6 neutral ones by a mean 0.04 eV (6%) and at most 0.15, at a deep defect in silicon. A cutoff of 600 eV with harder PAW files for the light elements moved 20 shifts by a mean 0.01 eV (0.7%). Like atoms' core levels in the perfect cells differ by up to 0.04 eV, and mostly by under 0.01, so a shift of under 0.1 eV means little. Searching 61 defects again, with three times the random moves, found a lower state at 7 of their 183 stable charges (4%).", "lines": [{"line": "Y 3d", "atom": "Y1", "which": "the defect's own Y", "neighbours_in_r²SCAN": "7 O at 2.21 to 2.43 Å and 1 F at 2.43 Å", "Bader_charge_in_r²SCAN_e": 2.24, "against": "the line of Y_Zr(-1) in the same crystal", "shift_eV": {"r²SCAN": 0.17, "HSE06": 0.17, "PBEsol": 0.15}, "agreement_between_methods": "The three methods agree on the sign. They span 0.02 eV, or 12% of their mean size.", "parts_in_r²SCAN_eV": {"initial_state": 0.2, "screening": -0.03}, "alignment_and_images_included_in_r²SCAN_eV": -0.1, "reference_sites_in_r²SCAN": [{"neighbours": "7 O at 2.17 to 2.36 Å", "Bader_charge_e": 2.23}]}, {"line": "F 1s", "atom": "F2", "which": "the defect's own F", "neighbours_in_r²SCAN": "2 Zr at 2.22 to 2.28 Å, 7 O at 2.35 to 2.78 Å and 1 Y at 2.43 Å", "Bader_charge_in_r²SCAN_e": -0.81, "against": "the line of F_O(+1) in the same crystal", "shift_eV": {"r²SCAN": -2.01, "HSE06": -2.11, "PBEsol": -1.92}, "agreement_between_methods": "The three methods agree on the sign. They span 0.19 eV, or 9% of their mean size.", "parts_in_r²SCAN_eV": {"initial_state": -1.89, "screening": -0.12}, "alignment_and_images_included_in_r²SCAN_eV": -0.47, "reference_sites_in_r²SCAN": [{"neighbours": "3 Zr at 2.17 to 2.30 Å and 6 O at 2.50 to 2.80 Å", "Bader_charge_e": -0.8}]}, {"line": "O 1s", "atom": "O7", "which": "the O whose bonds the defect changes most, or one of several such, which is on or near a site of its own, 2.3 Å from the nearest part of the defect", "neighbours_in_r²SCAN": "2 Zr at 2.01 to 2.11 Å, 1 Y at 2.27 Å, 1 F at 2.35 Å and 1 O at 2.44 Å", "Bader_charge_in_r²SCAN_e": -1.29, "against": "the line of O on the same kind of site in the perfect crystal", "shift_eV": {"r²SCAN": -0.93, "HSE06": -0.96, "PBEsol": -0.88}, "shift_from_the_mean_line_of_all_its_sites_eV": {"r²SCAN": -1.15, "HSE06": -1.21, "PBEsol": -1.1}, "agreement_between_methods": "The three methods agree on the sign. They span 0.08 eV, or 9% of their mean size.", "parts_in_r²SCAN_eV": {"initial_state": -0.93, "screening": 0.0}, "alignment_and_images_included_in_r²SCAN_eV": -0.31, "reference_sites_in_r²SCAN": [{"share": 0.5, "neighbours": "4 Zr at 2.15 to 2.27 Å", "Bader_charge_e": -1.36, "shift_from_the_mean_eV": 0.22}, {"is_this_atom's": true, "share": 0.5, "neighbours": "3 Zr at 2.05 to 2.16 Å", "Bader_charge_e": -1.3, "shift_from_the_mean_eV": -0.22}]}], "structure_in_r²SCAN": {"shape": "One Y lies on a 7-fold site of Zr, with 7 O at 2.21 to 2.43 Å and 1 F at 2.43 Å. One F lies between the sites, with 2 Zr at 2.22 to 2.28 Å, 7 O at 2.35 to 2.78 Å and 1 Y at 2.43 Å. Those two atoms are 2.43 Å apart.", "largest_force_eV_per_Å": 0.03, "triplet_above_the_closed_shell_at_this_structure_and_k_point_eV": 4.23, "nearest_and_most_shifted_atoms": {"columns": "atom, x, y and z (Å from the defect's middle), Bader charge (e), and initial-state shift (eV; F 1s, O 1s, Y 3d and Zr 3d) from its own site in the perfect crystal, or for one of the defect's own atoms from its reference", "rows": ["Y1 -1.101 0.159 0.485 +2.24 +0.20", "F2 1.101 -0.159 -0.485 -0.81 -1.89", "O3 -0.136 2.027 -0.183 -1.29 -0.78", "Zr4 2.062 -0.194 -2.483 +2.67 -0.20", "O5 -0.367 0.956 2.453 -1.31 -0.53", "O6 -1.910 -1.343 -0.984 -1.38 -0.48", "O7 0.280 -1.446 1.298 -1.29 -0.93", "Zr8 1.611 -2.315 0.065 +2.65 -0.31", "O9 -2.825 1.386 1.536 -1.37 -0.58", "O10 1.029 -1.948 -2.035 -1.29 -0.47", "O11 -2.432 -1.364 1.761 -1.35 -0.47", "O12 2.863 1.358 -1.170 -1.34 -0.39", "O13 -2.411 1.319 -1.199 -1.37 -0.54", "O14 3.320 -1.269 -0.912 -1.35 -0.48", "O15 0.361 0.917 -2.829 -1.31 -0.24", "O16 2.342 1.369 1.485 -1.36 -0.37"]}, "references": {"F_O(+1)": "One F lies on a 3-fold site of O, with 3 Zr at 2.17 to 2.30 Å and 6 O at 2.50 to 2.80 Å. The site of O that holds F is of kind 2 of 2, which has 3 Zr at 2.05 to 2.16 Å in the perfect crystal.", "Y_Zr(-1)": "One Y lies on a 7-fold site of Zr, with 7 O at 2.17 to 2.36 Å."}, "primitive_cell_Å": ["5.1534 0.0000 -0.0098", "0.0000 5.2249 0.0000", "-0.8617 0.0000 5.2606"], "supercell_matrix": [[-1, -2, -1], [1, -2, 1], [-2, 1, 1]], "nearest_image_Å": 12.5}, "run_times": ["r²SCAN relaxation in VASP, with core levels and a triplet's single point, 3 runs (144 to 145 atoms): 848 to 1,953 s each on 16 vCPUs (AMD EPYC, Intel Xeon).", "r²SCAN relaxation of the perfect cell in VASP, with core levels and Bader charges (144 atoms): 405 s on 16 vCPUs (AMD EPYC).", "r²SCAN single point in VASP, and its Bader charges in critic2, 4 runs (144 to 145 atoms): 234 to 312 s each on 16 vCPUs (AMD EPYC, Intel Xeon).", "r²SCAN single points without a core hole and with each, in VASP, from a semilocal warm-up, 4 runs (144 to 145 atoms): 260 to 1,972 s each on 16 vCPUs (AMD EPYC).", "HSE06 single point without a core hole, in VASP, from a semilocal warm-up, 4 runs (144 to 145 atoms): 1,026 to 1,397 s each on 16 vCPUs (AMD EPYC, Intel Xeon).", "HSE06 single point with a core hole, in VASP, from a semilocal warm-up, 7 runs (144 to 145 atoms): 846 to 1,627 s each on 16 vCPUs (AMD EPYC, Intel Xeon).", "PBEsol single points without a core hole and with each, in VASP, from a semilocal warm-up, 4 runs (144 to 145 atoms): 249 to 879 s each on 16 vCPUs (AMD EPYC).", "PBEsol single point without a core hole, in VASP, from a semilocal warm-up (144 atoms): 140 s on 16 vCPUs (AMD EPYC)."]}